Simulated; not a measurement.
{"material": "amorphous Mg₀.₈Hf₀.₂O₀.₈₇N₀.₂₂ on Ge", "family": "amorphous insulators on silicon, germanium and other cubic channels", "design": {"channel": "Ge", "host": "Mg", "guest": "Hf", "share": 0.2, "nitrogen": 0.2}, "what": "one cell of amorphous Mg₀.₈Hf₀.₂O₀.₈₇N₀.₂₂", "formula": "Hf12Mg48N14O51", "method": "Quenched from the melt with the learned potential PET-MAD, which also gave the vibrations, and relaxed with its cell in r²SCAN (our DFT code). The gap with vibrations is from one snapshot, so its difference from the gap at rest is noisy. A gap is at Γ. It passes over one filled level for every 20 anions, and up to as many empty ones that are spread over fewer than ten atoms. The optical permittivity is from r²SCAN in VASP.", "check_against_measurements": {"summary": "This method failed its check, against internal photoemission from one group on 12 channels and photoemission from seven groups on silicon. Between channels, a change in the insulator's conduction edge over the channel's valence edge was 0.68 eV off (root mean square), where 0.5 was allowed and predicting no change gives 0.70. A change of insulator was 0.69 eV off for electrons, against 0.64, and 0.87 for holes, against 0.92. Without silica, both were about twice as far off as predicting no change. Against internal photoemission, the conduction edges of insulators other than silica lay 0.5 eV too low on silicon, on average, and 0.5 eV too high on germanium. Barriers for holes were 0.7 eV too high on average, and Al₂O₃'s and HfO₂'s on silicon 0.9 to 2.3 eV too high. Nine of the alloy channels weren't compared, SiGe among them. The channel's gap, which the barrier for electrons subtracts, is unchecked, as are the density, the permittivity and the bonds.", "properties": {}}, "caveats": ["By our own rule, a cell is partly crystallised if its cations' strongest Bragg peak is over half a perfect crystal's. Glassy ones have 0.15 to 0.4 of it, and some lie between.", "The hybrid's gaps of these glasses can miss those of real films by about 2 eV either way. Silica's is 9.9 eV against a measured 8.9 (Afanas'ev and Stesmans, 2000)."], "quench_ps": 13.8, "partly_crystallised": false, "density_g_cm3": 4.635, "optical_permittivity_zz": 3.567, "gap_ev": {"r2scan": 2.914, "hse06": 3.617, "dielectric_dependent_pbe0": 4.573, "dielectric_dependent_pbe0_with_vibrations": 4.411}, "cations": {"Hf": {"anions_around": 5.083, "median_bond_angstrom": 2.085}, "Mg": {"anions_around": 4.542, "median_bond_angstrom": 2.053}}, "largest_force_left_ev_angstrom": 0.053, "structure_from_learned_potential": {"lattice_angstrom": [[11.584, 0.0, 0.0], [0.0, 11.584, 0.0], [0.0, 0.0, 11.584]], "sites_fractional": [["Mg", 0.2375, 0.6182, 0.0426], ["O", 0.9741, 0.4211, 0.0957], ["Mg", 0.8971, 0.707, 0.3287], ["O", 0.7131, 0.5654, 0.7629], ["Mg", 0.1159, 0.4103, 0.9954], ["O", 0.1226, 0.0282, 0.0636], ["O", 0.9832, 0.1193, 0.2973], ["Mg", 0.3624, 0.9157, 0.258], ["Hf", 0.6844, 0.535, 0.192], ["O", 0.009, 0.6196, 0.7131], ["O", 0.2097, 0.9359, 0.3186], ["O", 0.6943, 0.2925, 0.9134], ["Mg", 0.6576, 0.7233, 0.7333], ["Hf", 0.1417, 0.7632, 0.3029], ["O", 0.4529, 0.2815, 0.4994], ["Hf", 0.4295, 0.0226, 0.9546], ["O", 0.4769, 0.3498, 0.2521], ["Mg", 0.9584, 0.8174, 0.1086], ["O", 0.8231, 0.0405, 0.4823], ["Hf", 0.1844, 0.9729, 0.7328], ["O", 0.0403, 0.6201, 0.262], ["O", 0.6736, 0.2238, 0.6647], ["O", 0.2066, 0.4777, 0.1267], ["Mg", 0.5398, 0.2411, 0.9622], ["N", 0.9018, 0.0774, 0.8087], ["O", 0.9136, 0.6151, 0.9402], ["Hf", 0.3722, 0.7612, 0.8222], ["Mg", 0.4595, 0.7575, 0.1007], ["N", 0.8054, 0.6668, 0.1745], ["O", 0.4262, 0.0734, 0.2995], ["O", 0.3084, 0.7389, 0.2246], ["Mg", 0.576, 0.8416, 0.4494], ["Mg", 0.6314, 0.4564, 0.8647], ["O", 0.6266, 0.7852, 0.0388], ["Mg", 0.077, 0.4552, 0.2555], ["O", 0.9022, 0.6874, 0.4961], ["Hf", 0.6813, 0.803, 0.2065], ["Mg", 0.9607, 0.5889, 0.1031], ["Mg", 0.3108, 0.3966, 0.2302], ["N", 0.3041, 0.9238, 0.8643], ["Mg", 0.881, 0.5371, 0.7859], ["O", 0.669, 0.4982, 0.366], ["Mg", 0.7911, 0.8103, 0.5286], ["Mg", 0.0621, 0.6668, 0.8728], ["N", 0.0782, 0.8421, 0.8005], ["Mg", 0.2009, 0.9937, 0.4715], ["Mg", 0.9047, 0.1918, 0.4352], ["N", 0.9904, 0.8563, 0.273], ["Mg", 0.6804, 0.1304, 0.5119], ["O", 0.3336, 0.6533, 0.6852], ["Mg", 0.7568, 0.6733, 0.9727], ["O", 0.5003, 0.3595, 0.8362], ["Mg", 0.6351, 0.2743, 0.2485], ["Mg", 0.2134, 0.5508, 0.4553], ["Mg", 0.5562, 0.0162, 0.2146], ["O", 0.1739, 0.1457, 0.7544], ["O", 0.4389, 0.7539, 0.474], ["O", 0.748, 0.8247, 0.3697], ["O", 0.1024, 0.7356, 0.0428], ["N", 0.9653, 0.2329, 0.6066], ["O", 0.1746, 0.5359, 0.8886], ["Mg", 0.0118, 0.2407, 0.7867], ["Mg", 0.0823, 0.0044, 0.2299], ["O", 0.4284, 0.9351, 0.0996], ["O", 0.156, 0.4555, 0.5814], ["O", 0.3869, 0.5351, 0.4321], ["Mg", 0.6368, 0.8848, 0.9048], ["Mg", 0.2083, 0.176, 0.0491], ["O", 0.7581, 0.3722, 0.1812], ["N", 0.3108, 0.9394, 0.6079], ["O", 0.6965, 0.5105, 0.0115], ["Mg", 0.2856, 0.3478, 0.5173], ["Mg", 0.8557, 0.9733, 0.3244], ["O", 0.5559, 0.0069, 0.5266], ["Mg", 0.4032, 0.1337, 0.4481], ["Mg", 0.912, 0.2663, 0.2147], ["Mg", 0.4673, 0.6123, 0.5672], ["N", 0.8573, 0.1932, 0.0626], ["O", 0.8356, 0.4453, 0.5636], ["O", 0.5301, 0.8556, 0.2816], ["O", 0.0879, 0.2453, 0.9477], ["Mg", 0.7087, 0.5514, 0.5744], ["O", 0.7227, 0.9735, 0.1946], ["N", 0.3691, 0.1812, 0.9831], ["Hf", 0.827, 0.3581, 0.0025], ["Mg", 0.0024, 0.4009, 0.5304], ["O", 0.4408, 0.1396, 0.7253], ["Mg", 0.7191, 0.0837, 0.0633], ["Mg", 0.4103, 0.1973, 0.1817], ["O", 0.3271, 0.3513, 0.6894], ["N", 0.6042, 0.0534, 0.916], ["Mg", 0.3005, 0.773, 0.5563], ["Mg", 0.4283, 0.6687, 0.3287], ["O", 0.8947, 0.3704, 0.8282], ["N", 0.1554, 0.724, 0.476], ["O", 0.2085, 0.4055, 0.3629], ["O", 0.8936, 0.8672, 0.6454], ["N", 0.9054, 0.932, 0.9997], ["O", 0.5804, 0.1656, 0.1318], ["O", 0.5506, 0.6455, 0.2065], ["O", 0.2311, 0.1711, 0.4687], ["Mg", 0.5141, 0.4197, 0.4119], ["Hf", 0.9702, 0.0937, 0.9814], ["Hf", 0.4683, 0.9798, 0.6728], ["O", 0.2414, 0.234, 0.2015], ["Mg", 0.8209, 0.3162, 0.6669], ["N", 0.9711, 0.3496, 0.3583], ["Mg", 0.1235, 0.1741, 0.5955], ["O", 0.0826, 0.0012, 0.5861], ["O", 0.5568, 0.4679, 0.596], ["N", 0.5213, 0.832, 0.7736], ["O", 0.6529, 0.7182, 0.5686], ["O", 0.3772, 0.6871, 0.9734], ["Hf", 0.905, 0.8951, 0.8281], ["Hf", 0.0203, 0.7431, 0.6017], ["O", 0.7618, 0.7952, 0.8416], ["Mg", 0.7199, 0.1478, 0.8175], ["Hf", 0.5052, 0.3157, 0.6691], ["Mg", 0.1366, 0.2452, 0.3373], ["Mg", 0.316, 0.2289, 0.8112], ["Mg", 0.2339, 0.5009, 0.727], ["Mg", 0.921, 0.0458, 0.6212], ["Mg", 0.8013, 0.3974, 0.3984], ["Mg", 0.1572, 0.8834, 0.9723], ["O", 0.7258, 0.2406, 0.3901]]}, "structure_after_r2scan": {"lattice_angstrom": [[11.603, -0.129, 0.099], [-0.129, 11.496, -0.032], [0.099, -0.032, 11.606]], "sites_fractional": [["Mg", 0.2355, 0.6178, 0.042], ["O", 0.9726, 0.4271, 0.0902], ["Mg", 0.8917, 0.7085, 0.3278], ["O", 0.7149, 0.5592, 0.7586], ["Mg", 0.113, 0.4116, 0.9899], ["O", 0.1188, 0.0242, 0.0619], ["O", 0.98, 0.1155, 0.296], ["Mg", 0.364, 0.9117, 0.2674], ["Hf", 0.6815, 0.5338, 0.1917], ["O", 0.0084, 0.6236, 0.7109], ["O", 0.2092, 0.9365, 0.3194], ["O", 0.6947, 0.2917, 0.9132], ["Mg", 0.6595, 0.7166, 0.7308], ["Hf", 0.1382, 0.7628, 0.3024], ["O", 0.4589, 0.2808, 0.4963], ["Hf", 0.4286, 0.0211, 0.9615], ["O", 0.4785, 0.3509, 0.249], ["Mg", 0.9604, 0.8246, 0.1066], ["O", 0.825, 0.0333, 0.4877], ["Hf", 0.1881, 0.9785, 0.7334], ["O", 0.0378, 0.6185, 0.2615], ["O", 0.6764, 0.2264, 0.6626], ["O", 0.208, 0.4722, 0.1197], ["Mg", 0.5397, 0.2407, 0.963], ["N", 0.9029, 0.0776, 0.8123], ["O", 0.9133, 0.6246, 0.9394], ["Hf", 0.3706, 0.7574, 0.8226], ["Mg", 0.4585, 0.7561, 0.1054], ["N", 0.8026, 0.6674, 0.1729], ["O", 0.4289, 0.0716, 0.3117], ["O", 0.3063, 0.7343, 0.23], ["Mg", 0.5779, 0.8371, 0.4524], ["Mg", 0.6342, 0.4526, 0.8646], ["O", 0.6237, 0.7886, 0.0416], ["Mg", 0.0756, 0.454, 0.2492], ["O", 0.8979, 0.6933, 0.4959], ["Hf", 0.6811, 0.8043, 0.2076], ["Mg", 0.96, 0.5952, 0.1014], ["Mg", 0.3107, 0.3939, 0.2231], ["N", 0.3119, 0.9259, 0.8592], ["Mg", 0.8802, 0.5419, 0.7894], ["O", 0.6736, 0.4989, 0.3673], ["Mg", 0.7927, 0.8263, 0.5275], ["Mg", 0.064, 0.6707, 0.8703], ["N", 0.0799, 0.8484, 0.8088], ["Mg", 0.1994, 0.9955, 0.4724], ["Mg", 0.9074, 0.1888, 0.4377], ["N", 0.9899, 0.8567, 0.2726], ["Mg", 0.6834, 0.1268, 0.5129], ["O", 0.329, 0.6534, 0.6842], ["Mg", 0.7565, 0.6773, 0.9777], ["O", 0.4997, 0.3561, 0.8348], ["Mg", 0.6336, 0.269, 0.2472], ["Mg", 0.2098, 0.5514, 0.453], ["Mg", 0.5567, 0.0157, 0.2229], ["O", 0.1787, 0.1516, 0.7563], ["O", 0.4384, 0.7498, 0.4745], ["O", 0.7485, 0.8243, 0.3683], ["O", 0.1039, 0.7369, 0.045], ["N", 0.966, 0.2333, 0.6078], ["O", 0.1732, 0.5393, 0.8846], ["Mg", 0.0086, 0.2406, 0.7892], ["Mg", 0.0864, 0.0061, 0.2312], ["O", 0.4223, 0.935, 0.1068], ["O", 0.156, 0.4515, 0.5781], ["O", 0.3846, 0.5281, 0.4381], ["Mg", 0.6321, 0.8795, 0.9016], ["Mg", 0.2071, 0.176, 0.0474], ["O", 0.7574, 0.3717, 0.1832], ["N", 0.3149, 0.9452, 0.6049], ["O", 0.6961, 0.5092, 0.012], ["Mg", 0.2943, 0.3557, 0.5099], ["Mg", 0.8567, 0.9747, 0.3225], ["O", 0.5637, 0.9987, 0.5358], ["Mg", 0.4015, 0.1285, 0.4626], ["Mg", 0.9049, 0.2584, 0.2181], ["Mg", 0.4654, 0.6115, 0.57], ["N", 0.8534, 0.1932, 0.0627], ["O", 0.8368, 0.4444, 0.5553], ["O", 0.529, 0.8521, 0.2834], ["O", 0.0854, 0.2443, 0.9504], ["Mg", 0.7143, 0.5558, 0.5603], ["O", 0.7214, 0.977, 0.1994], ["N", 0.3689, 0.1802, 0.9824], ["Hf", 0.8258, 0.3586, 0.0051], ["Mg", 0.0021, 0.4004, 0.5264], ["O", 0.4419, 0.1442, 0.7134], ["Mg", 0.7178, 0.0751, 0.0595], ["Mg", 0.4079, 0.1906, 0.1891], ["O", 0.3321, 0.3577, 0.6844], ["N", 0.5992, 0.05, 0.908], ["Mg", 0.3004, 0.775, 0.5564], ["Mg", 0.4254, 0.6639, 0.3307], ["O", 0.8968, 0.3735, 0.8295], ["N", 0.1538, 0.7259, 0.4761], ["O", 0.2081, 0.4091, 0.3554], ["O", 0.894, 0.8699, 0.6507], ["N", 0.8884, 0.9331, 0.0033], ["O", 0.5768, 0.1595, 0.1299], ["O", 0.5473, 0.6402, 0.2087], ["O", 0.2308, 0.175, 0.4685], ["Mg", 0.5172, 0.4216, 0.4108], ["Hf", 0.9663, 0.0926, 0.9839], ["Hf", 0.4704, 0.9784, 0.6795], ["O", 0.2406, 0.227, 0.2024], ["Mg", 0.8228, 0.3222, 0.6664], ["N", 0.9725, 0.3459, 0.3552], ["Mg", 0.128, 0.1832, 0.5995], ["O", 0.0849, 0.0025, 0.5917], ["O", 0.5602, 0.4722, 0.5909], ["N", 0.5208, 0.8219, 0.7711], ["O", 0.6566, 0.7222, 0.5664], ["O", 0.376, 0.6899, 0.9756], ["Hf", 0.9035, 0.8927, 0.8317], ["Hf", 0.017, 0.7465, 0.5992], ["O", 0.7588, 0.7912, 0.8413], ["Mg", 0.7193, 0.1492, 0.8153], ["Hf", 0.5089, 0.3188, 0.6644], ["Mg", 0.1363, 0.2478, 0.3383], ["Mg", 0.3257, 0.2355, 0.8111], ["Mg", 0.2317, 0.5009, 0.7225], ["Mg", 0.9232, 0.048, 0.6268], ["Mg", 0.8036, 0.3943, 0.3928], ["Mg", 0.1645, 0.8835, 0.9714], ["O", 0.7301, 0.2317, 0.3838]]}, "run_times": ["r²SCAN and HSE06 on the channel's crystal in our DFT code (8 atoms): 44 s on 16 vCPUs (Intel Xeon).", "melt, quench and vibrations of the glass with PET-MAD, 6 runs (125 atoms): 2,542 to 2,784 s each on 4 vCPUs (AMD EPYC).", "r²SCAN relaxation of the glass in our DFT code, 6 runs (125 atoms): 129 to 485 s each on 16 vCPUs (AMD EPYC).", "levels of the glass in our DFT code, once with HSE06 and twice with dielectric-dependent PBE0, 6 runs (125 atoms): 447 to 777 s each on 16 vCPUs (AMD EPYC, Intel Xeon).", "melt and quench of the insulator on the channel with PET-MAD, 10 runs (259 atoms): 1,091 to 1,619 s each on 16 vCPUs (AMD EPYC).", "r²SCAN relaxation of the stack in our DFT code, 10 runs (259 atoms): 233 to 690 s each on 16 vCPUs (AMD EPYC, Intel Xeon)."]}